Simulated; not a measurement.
{"formula": "CaEu2YbAs2O", "space_group": "Immm", "property": "magnetic ground state among collinear orders", "method": {"name": "r²SCAN", "program": "dft", "known_error": "On compounds whose moments are Eu's in our tests, it told rightly whether a magnet has a net moment or is an antiferromagnet in 40 of 65, gave a net moment to 25 of the 51 antiferromagnets, and gave moments to all 6 that have no magnetic order. Its competing phases and elements may have used any of our builds. Put on one zero, their energies agreed within 0.13 meV per atom in nine of ten, but about one magnetic run in fifty ended in another state."}, "notes": ["The moments are spins alone, and a site's is that within a sphere whose radius is about 0.4 of its atom's shortest bond.", "The values with spin–orbit coupling rest on a further run, with no atom moved and the spins started along c. All the others leave it out.", "The polarisation is averaged over about 0.1 eV.", "r²SCAN can make the volume of a compound of divalent Eu 5% too small. r²SCAN binds trivalent Yb too weakly, by about 0.6 eV for each Yb atom beyond its usual error, and divalent YbCl₂ by 0.4, in our tests against measurement.", "r²SCAN can choose the wrong magnetic order in a metal."], "caution": "Some of these results are doubtful; see the notes after them.", "structure": {"cell": {"a": 4.58, "b": 4.553, "c": 15.835}, "sites": [["Ca", "2a", 0, 0, 0], ["Eu", "4j", 0.5, 0, 0.3278], ["Yb", "2c", 0.5, 0.5, 0], ["As", "4j", 0.5, 0, 0.1317], ["O", "2d", 0.5, 0, 0.5]], "relaxed_in": "r²SCAN", "starting_structure": "a calculated one from the Open Quantum Materials Database"}, "values": {"magnetic_order": "ferromagnetic", "kind_of_order_is_decided_in_this_method": true, "net_moment_μB_per_formula_unit": 13.99, "magnetisation_T": 0.99, "site_moments_μB": {"Eu": 6.8, "Yb": -0.15, "As": -0.07}, "spin_polarisation_at_fermi_level_percent": 94, "with_spin_orbit": {"sizes_of_spin_moments_μB": {"Eu": 6.77, "Yb": 0.15}, "net_spin_moment_μB_per_formula_unit": 13.99}, "without_it_on_the_same_k_points": {"sizes_of_spin_moments_μB": {"Eu": 6.8, "Yb": 0.15}, "net_spin_moment_μB_per_formula_unit": 13.97}, "list_of_orders": [{"order": "parallel spins", "energy_meV_per_magnetic_atom": 0}, {"order": "spins opposed in none of the Eu–Eu pairs at 4.06 Å, none at 4.55 Å and all at 5.45 Å", "energy_meV_per_magnetic_atom": 4.7}, {"order": "spins opposed in 1/4 of the Eu–Eu pairs at 4.06 Å, half at 4.55 Å and half at 5.45 Å", "energy_meV_per_magnetic_atom": 10.6}, {"order": "spins opposed in half of the Eu–Eu pairs at 4.06 Å, all at 4.55 Å and none at 5.45 Å", "energy_meV_per_magnetic_atom": 17.7}]}, "ground_state": {"method": "r²SCAN", "program": "dft", "energy_above_hull_meV_per_atom": 4}, "notes_on_the_results": {"notes": ["By their coarse meshes of k-points, the list's energies can be several meV off.", "The pairs that O bridges at over 140° are Eu–O–Eu at 5.45 Å (180°).", "This is the lowest state found from 11 collinear starts. The list's distances and energies, per Eu, are from rougher runs with fewer k-points, on the structure relaxed from parallel spins. With the full k-points, and relaxed only where that promised a gain, the best other state lies 4.2 meV per Eu higher. The list leaves out further states, from +17.9 up.", "It isn't a half-metal: the minority spin has a gap of 0.12 eV, but the Fermi level lies 0.21 eV above it. r²SCAN puts europium's and ytterbium's filled 4f states too high, which often closes a gap, and then makes its magnetic order and spin polarisation unreliable. In that functional the crystal's electrons nearly fill whole bands, so the real one may well be a semiconductor.", "Spin–orbit coupling takes the ground state's density of states at the Fermi level from 0.25 to 0.85 per eV per atom. So large a change may come from a sharp peak, and is then unreliable."]}}